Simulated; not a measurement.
{"formula": "LiSmCu2P2", "space_group": "P-3m1", "property": "Seebeck coefficient against doping and temperature", "of": {"carriers": "holes"}, "method": {"name": "Boltzmann equation at a constant relaxation time, on r²SCAN's bands with spin–orbit coupling", "program": "VASP 6.6.1 and BoltzTraP2 26.3.1", "known_error": "In our tests on six undoped semimetals at 300 K, it had the wrong sign in four, and missed the measured coefficients by 9 to 177 μV/K. In later tests with our DFT code on ScAs and WSi₂, whose bands overlap by over 1 eV, it had the right signs, and missed their small coefficients by up to 7 μV/K. Our only test on a doped crystal whose bands overlap by over 0.1 eV in r²SCAN was Cu₃SbSe₄, which is really a semiconductor, and there it missed measured coefficients by up to 340 μV/K."}, "notes": ["The bands are VASP's, with its own PAW files, since our DFT code can't give spin–orbit coupling with the PAW files that we made to hold 4f in the core. So their gap without the coupling can differ from the ground state's.", "Each mass is that of one parabolic band with as many holes and the same conductivity or Seebeck coefficient. Those are of the holes alone, and count the undoped crystal's own among them.", "The values without an axis are for grains of all orientations side by side.", "While one sign of carrier conducts, the coefficient depends on how the relaxation time changes with energy, and not on its length. The second set of values has scattering in proportion to the density of states, which in doped crystals missed measurements by more, nearly always falling short, and sometimes had the wrong sign. Among undoped semimetals it had the measured sign in CoSi, NbP, NbAs, TaAs and ScAs, but on r²SCAN's bands not in Fe₂VAl.", "Doping only moves the Fermi level in the static crystal's bands, which is crude at 10²¹ per cm³. Phonon drag and polarons are left out, and whether the crystal can be so doped or so heated isn't calculated.", "The remaining notes are on the crystal's structure and ground state.", "Sm is calculated as trivalent, with its 4f electrons held in the core, so their moment and levels are left out. Its PAW file is pslibrary's, regenerated with an added f projector that was set by agreement with VASP."], "caution": "Some of these results are doubtful; see the notes after them.", "values": {"net_doping_per_cm3": [1e+18, 1e+19, 1e+20, 1e+21], "seebeck_coefficient_microvolt_per_K": {"300 K": [-4, -4, -3, 12], "600 K": [-6, -6, -3, 24], "900 K": [-5, -5, -1, 35]}, "seebeck_coefficient_with_scattering_by_density_of_states_microvolt_per_K": {"300 K": [-6, -6, -7, 3], "600 K": [-10, -10, -10, 2], "900 K": [-10, -10, -10, 0]}, "seebeck_coefficient_by_axis_microvolt_per_K": {"a": {"300 K": [1, 2, 3, 17], "600 K": [5, 5, 8, 33], "900 K": [10, 10, 14, 46]}, "c": {"300 K": [-12, -12, -12, 0], "600 K": [-22, -22, -21, 4], "900 K": [-27, -27, -25, 11]}}, "conductivity_over_relaxation_time_1e18_per_ohm_m_s": {"300 K": [84, 84, 83, 96], "600 K": [87, 87, 86, 99], "900 K": [91, 91, 90, 100]}, "conductivity_over_relaxation_time_by_axis_1e18_per_ohm_m_s": {"a": {"300 K": [75, 75, 76, 100], "600 K": [78, 78, 78, 100], "900 K": [82, 82, 83, 110]}, "c": {"300 K": [100, 100, 99, 85], "600 K": [110, 100, 100, 88], "900 K": [110, 110, 110, 94]}}, "undoped_seebeck_coefficient_microvolt_per_K": {"300 K": -4, "600 K": -6, "900 K": -5}, "undoped_seebeck_coefficient_with_scattering_by_density_of_states_microvolt_per_K": {"300 K": -6, "600 K": -10, "900 K": -10}, "undoped_seebeck_coefficient_by_axis_microvolt_per_K": {"a": {"300 K": 1, "600 K": 5, "900 K": 10}, "c": {"300 K": -12, "600 K": -22, "900 K": -27}}, "undoped_conductivity_over_relaxation_time_1e18_per_ohm_m_s": {"300 K": 84, "600 K": 87, "900 K": 91}, "undoped_conductivity_over_relaxation_time_by_axis_1e18_per_ohm_m_s": {"a": {"300 K": 75, "600 K": 77, "900 K": 82}, "c": {"300 K": 100, "600 K": 110, "900 K": 110}}, "undoped_carriers_of_each_sign_per_cm3": {"300 K": 3.6e+20, "600 K": 3.8e+20, "900 K": 4.3e+20}, "fermi_level_below_the_valence_band_top_eV": {"300 K": [0.4, 0.4, 0.42, 0.62], "600 K": [0.4, 0.4, 0.42, 0.62], "900 K": [0.4, 0.4, 0.42, 0.61]}, "conductivity_mass_in_electron_masses": {"300 K": [0.3, 0.3, 0.31, 0.36], "600 K": [0.31, 0.31, 0.32, 0.37], "900 K": [0.32, 0.32, 0.33, 0.37]}, "seebeck_mass_in_electron_masses": {"300 K": [0.51, 0.52, 0.56, 0.93], "600 K": [0.57, 0.57, 0.61, 0.92], "900 K": [0.63, 0.64, 0.67, 0.94]}, "highest_power_factor_over_relaxation_time_1e10_W_per_m_K2_s": {"300 K": 1.5, "600 K": 5.9, "900 K": 13}, "doping_at_that_power_factor_per_cm3": {"300 K": 1e+21, "600 K": 1e+21, "900 K": 1e+21}, "seebeck_coefficient_at_that_power_factor_microvolt_per_K": {"300 K": 12, "600 K": 24, "900 K": 35}, "overlap_of_these_bands_eV": 0.74}, "structure": {"cell": {"a": 3.991, "c": 6.677}, "sites": [["Li", "1a", 0, 0, 0], ["Sm", "1b", 0, 0, 0.5], ["Cu", "2d", "1/3", "2/3", 0.1643], ["P", "2d", "1/3", "2/3", 0.769]], "relaxed_in": "r²SCAN", "starting_structure": "a calculated one from the Materials Project"}, "ground_state": {"method": "r²SCAN", "program": "our DFT code", "energy_above_hull_meV_per_atom": 0, "magnetic_order_without_4f_moments": "none"}, "notes_on_the_results": {"notes": ["The undoped crystal's own electrons and holes change the coefficient by 10 μV/K or more up to 10²¹ per cm³ at 300 K, up to 10²¹ at 600 K and up to 10²¹ at 900 K, and the second set's often at heavier doping and lower temperature too. Those values, of which some even have their sign reversed, hang on the overlap, and on giving electrons and holes the same relaxation time. r²SCAN can close a real gap. In our DFT code and without spin–orbit coupling, HSE06 gives these bands no gap.", "The bands have an overlap of 0.74 eV, against an overlap of 0.74 eV without spin–orbit coupling. A narrow gap or an overlap can change much with the method, and these results with it. The 4f electrons of Sm are held in the core. That leaves out their moments, which would scatter the carriers, and their levels, which may lie in the gap and trap them.", "Within 0.3 eV of their top, the valence bands have maxima at Γ (one valley, shared by 2 bands).", "BoltzTraP2 interpolated the bands from 785 k-points that symmetry leaves distinct, and misses further points in and around the overlap by about 5 meV.", "If the real crystal has a gap, even HSE06 may leave it too narrow or closed, since the structure was relaxed without one, which can move the bonds that set it.", "The undoped values hang on the overlap, and the coefficient above all on the assumption that electrons and holes have the same relaxation time.", "The highest power factor is sought among the dopings of 10¹⁷ to 10²¹ per cm³ that give the coefficient the carriers' own sign, and leave the Fermi level within 0.5 eV of the overlap. At 300, 600 and 900 K it is still rising at one of those limits. At 300, 600 and 900 K its coefficient is under 100 μV/K in size, so the carriers' own conduction of heat would leave a poor thermoelectric."]}, "run_times": {"this_property": ["VASP, r²SCAN single point, 2 runs (6 atoms): 38 s (75 k-points, light settings) and 2.1 min (576 k-points) on 4 vCPUs.", "VASP, r²SCAN single point with band energies (6 atoms, 576 k-points, bands at 173 k-points): 2.1 min on 16 vCPUs (AMD EPYC).", "VASP, r²SCAN+SOC single point with band energies, 4 runs (6 atoms, 648 k-points): from 9.6 min (bands at 54 k-points) to 31 min (bands at 259 k-points) on 16 vCPUs (AMD EPYC), summing to 75 min.", "BoltzTraP2, band interpolation and Boltzmann transport (6 atoms, 9 bands, 785 irreducible k-points): 37 s on 4 vCPUs (AMD EPYC).", "BoltzTraP2, band interpolation and search for valleys (6 atoms, 9 bands, 785 irreducible k-points): 32 s on 4 vCPUs (AMD EPYC).", "Together these used 21 vCPU-hours."]}}